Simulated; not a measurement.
{"formula": "ZrSe2", "space_group": "P-3m1", "property": "the electronic and static permittivities, Born charges and optical vibrations at Γ", "method": {"name": "a repeat of the dielectric response, starting from the crystal as relaxed in r²SCAN+rVV10", "program": "VASP 6.6.1", "the_first_calculation_was_run_in": "r²SCAN+rVV10", "as_run": ["The repeat took the electronic permittivity from our DFT code, so it doesn't test that."], "by_quantity": ["static permittivity: r²SCAN+rVV10; with our DFT code's ε∞"], "the_first_calculation_in_general": "Perturbation theory gives the electronic permittivity and, except in most magnets, the Born charges. Where it can't take the ground state's functional, another stands in. Harmonic vibrations give the ions' part. Against measurements, r²SCAN's electronic permittivity was typically 5% off (HSE06's 2%), at worst 31% high or 66% low, and the top frequency 3%. Across 120 crystals, r²SCAN's static permittivity was typically 4% off below 20, and 21% above. Our DFT code gives the electrons' response and force constants. A repeat uses VASP. Our own scripts take slopes where runs give only forces or Berry phases, impose symmetry and sum rules, find the modes, and apply Gonze and Lee's formulas."}, "notes": ["The repeat took the electronic permittivity from our DFT code, so it doesn't test that."], "structure": {"cell": {"a": 3.788, "c": 6.183}, "sites": [["Zr", "1a", 0, 0, 0], ["Se", "2d", "1/3", "2/3", 0.2537]], "relaxed_in": "r²SCAN+rVV10", "starting_structure": "a calculated one from the Materials Project"}, "values": {"static_permittivity": "39.6 (with our DFT code's ε∞)", "lowest_optical_vibration_at_Γ_in_cm⁻¹": 113, "highest_vibration_at_Γ_without_the_longitudinal_shift_in_cm⁻¹": 252, "highest_vibration_at_Γ_with_the_longitudinal_shift_in_cm⁻¹": 264}, "notes_on_the_results": {"notes": ["The electronic permittivity wasn't repeated. The second code's response to finite fields didn't converge.", "VASP calculated the Born charges from Berry phases, and the vibrations at Γ from displacements, in r²SCAN+rVV10, for the crystal as our DFT code relaxed it.", "Born charges in e, as means over directions: Zr +5.35 (principal values +1.96, +7.04 and +7.04), Se −2.67 (principal values −3.52, −3.52 and −0.98).", "Optical vibrations at Γ, without the longitudinal shift, in cm⁻¹: 113* (×2), 149 (×2), 196, 252*. Those marked * are infrared-active. The lowest one's kinetic energy is 63% Zr and 37% Se, and the highest one's 63% Zr and 37% Se. With our DFT code's electronic permittivity, the highest frequency with the field of a long polar wave is 264 cm⁻¹.", "With our DFT code's electronic part, whose mean is 10.65, VASP's charges and vibrations give a static permittivity of 55.8 in the plane of a and b and 7.18 along c, with a mean of 39.6. The polar vibrations' mean frequency, weighted by what each adds and taken over inverse squares, is 113 cm⁻¹."]}, "run_times": {"this_calculation": ["VASP, r²SCAN+rVV10 finite-field permittivity and Born charges with their ground state, with its SCF unconverged (3 atoms, 320 k-points): 4.0 h on 16 vCPUs (AMD EPYC).", "VASP, r²SCAN+rVV10 single point with Berry-phase polarisation, 4 runs (3 atoms, 600 k-points): 69 to 88 s each on 16 vCPUs, summing to 5.1 min.", "VASP, r²SCAN+rVV10 forces in one displaced cell for Γ phonons, 3 runs (3 atoms, 320 k-points): 59 s to 3.6 min each on 16 vCPUs (AMD EPYC), summing to 5.7 min.", "Together these used 67 vCPU-hours."]}}